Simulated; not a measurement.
{"title": "Selective deposition: the packing of a layer of BuCCH [1-hexyne] on amorphous SiO₂ with 4.1 OH per nm²", "series": [{"series": "Selective deposition: a layer of BuCCH [1-hexyne] on each surface", "what_changes": "the surface"}, {"series": "Selective deposition: a layer of each inhibitor on amorphous SiO₂ with 4.1 OH per nm²", "what_changes": "the inhibitor"}], "layer": "a layer of C₆H₁₁ from BuCCH, held by C–O bonds, in place of some of the face's H", "equation": "BuCCH + H* → C₆H₁₁*", "notation": "A star marks what is bound to the surface.", "method": {"slab": "The slab was cut from a glass that the learned potential PET-MAD-S 1.6 quenched from the melt, and that r²SCAN+rVV10 relaxed to zero stress. Its lower part is held, and the cut bonds there are capped with H or OH. That potential chose which silanols to condense, and annealed the top, and r²SCAN+rVV10 then chose among several forms. For this record DFT relaxed all but the 34 held atoms of the slab's 101 (Si₂₉H₁₂O₆₀), in a periodic cell of 12.05 by 12.04 Å at 91° (1.45 nm²) that is 30 Å high.", "dft": "Plane-wave PAW DFT, with a cutoff of 540 eV (around which the plane waves fade out), the Γ point alone, Gaussian smearing of 0.01 eV and a dipole correction. Each gas is one molecule in a box, at the same cutoff. Structures were converged on r²SCAN+rVV10's own forces, nearly always to 0.04 eV/Å, and to 0.1 unless a doubt says otherwise, by our optimiser, in which a learned potential only chooses the next point. Each energy is then a single point with a search for lower electronic states, magnetic ones included. The values in HSE06-D3(BJ), optB88-vdW, rev-vdW-DF2 and ωB97M-V are such single points on r²SCAN+rVV10's structures, and not those methods' own minima or saddles.", "form": "Its form is the product of a first reaction on the clean face: addition of the face's O–H across its C≡C bond.", "search": "Molecules were added one at a time, from 477 starts in all, which the potential PET-MAD (PET-MAD-S 1.6, learned from r²SCAN without spin), with D3(BJ) added, relaxed and ranked. In that search each took the lowest site that was left, and the earlier ones kept theirs, though DFT may have preferred other sites at each coverage. The best were also annealed from 450 K with a second learned potential. At each listed coverage DFT took a few steps from the best few of each search, and relaxed the lowest. A lower packing may exist."}, "known_errors": ["This method's transition states missed our check against measurements: r²SCAN+rVV10 put 18 of 19, mostly of small molecules on silicon and metals, lower against the gas than experiments do, and was off by 0.38 eV on average (76% of their mean size, or 3.7 decades in a rate at 250 °C), and rev-vdW-DF2 by 0.30 eV (59%). A second check judged r²SCAN+rVV10's mean errors by pass marks that we fixed beforehand. Its measurements are mostly of small molecules, and its desorptions mostly of weakly bound ones, near 200 K. The 55 free-energy barriers to desorption from metals were 22% off, mostly too high, which passes, but is no better than guessing one value for all (rev-vdW-DF2 was 30% off, mostly too low, and misses). Without Au and Ag r²SCAN+rVV10's error is 32%, which would miss. The 31 on bare oxides and graphite were 18% off, which passes (rev-vdW-DF2 was 29% off, and misses). The 20 prefactors of desorption were 1.5 decades off, mostly too high, which only just passes, but is no better than guessing one value for all. The 16 free-energy barriers to a first reaction on metals were 26% off, mostly too low, which misses (rev-vdW-DF2 was 26% off, mostly too low, and misses). The 14 free-energy barriers to a layer's decomposition on metals were 51% off, mostly too high, which misses, and is no better than guessing one value for all (rev-vdW-DF2 was 50% off, and misses). The worst was four times too high, in a perfect layer that left its fragments no free site, and 3 more layers gave no value. The 10 chances that a precursor reacts at a collision were 4.2 decades off, too high in 8, which misses, and is no better than guessing one value for all (rev-vdW-DF2 was 4.0 decades off, too high in 8, and misses). About half of those references are our estimates from the dose that saturates a face, whereas the calculation is for its best site. The 12 chances that H₂ or CH₄ reacts at a collision with a metal were 1.6 decades off, too high in 12, which passes (rev-vdW-DF2 was 1.0 decades off, too high in 10, and passes). The 43 full layers' densities were 27% off, which misses. On metals the outcome was right for 42 of 43 molecules that react on heating, and 18 of 27 that leave whole, which misses. Another 5 of its slowest cases hadn't ended. No rate was checked for a precursor of Mo, Ru or Hf, on a native oxide, or for any precursor on a layer.", "Of 30 random early layers that were searched again, twice as hard and from another seed, 28 (nine on conductors) were compared in r²SCAN+rVV10, as the other two had since been given another form. The full layer's count changed in 10 (36%), by one molecule in seven and by two in three, so its density is rough. At the same coverage the mean energy of adding moved by 0.05 eV on average (4% of its mean size), either way. The first molecule's moved by over 0.1 eV in five, and by 0.69 eV (32%) at most.", "This is one patch of 1.5 nm² of one glass, whose sites differ from each other and from other patches'. It has strained small rings, and hollows about 5 Å deep.", "Every molecule takes one form, that of the first on the clean face, and counts only if it lies about as close to the face as that. Later reactions, such as further bonds to the face or cross-links, are left out, as are the barriers to adding each molecule. The cell holds a whole number of molecules, so the density comes in steps of 0.69 per nm². A real layer has disorder and gaps that so small a cell can't show.", "Energies are electronic ones, extrapolated to no smearing, with no zero-point, thermal or entropy terms and no spin–orbit coupling. They hold for this slab and coverage, and the slab's size wasn't varied for this case.", "These are calculated steps on ideal slabs, and no forecast of whether or where a film grows, even where the methods agree. A rule that we built on such steps called 22 of 50 published cases of selective deposition rightly (44%), where always saying “no selectivity” gets 25.", "The SiO₂ slab isn't in its lowest form. The values here count from the slab as it was prepared, unless they say otherwise."], "coverages": {"about": "An energy of adding is the equation's, for each molecule that was added since the row before, and is negative where that is favourable. Heights are those of each molecule's top atom above the clean face's four highest heavy atoms. The hidden share and the widest opening (a circle's diameter) are of the molecules' van der Waals spheres, seen from straight above. The spacing is the mean distance to the nearest molecule's foot. Charges are Bader's, for each molecule's largest fragment. All but the energies are r²SCAN+rVV10's.", "in_order": [{"molecules": 0, "per_nm2": 0.0, "protons_on_the_face": {"O–H": 6}, "dipole_e_Å": -0.49, "levels_from_the_vacuum_eV": {"highest_filled": -8.16, "lowest_empty": -1.93}}, {"molecules": 1, "per_nm2": 0.7, "energy_of_adding_eV": {"r²SCAN+rVV10": -1.94, "rev-vdW-DF2": -1.84, "optB88-vdW": -2.04, "HSE06-D3(BJ)": -2.02, "ωB97M-V": -1.85}, "bonds_to_the_face": {"C–O": {"for_each_molecule": 1.0, "mean_Å": 1.38}}, "heights_Å": [2.1], "spacing_Å": 12.0, "hidden_share": 0.26, "widest_opening_Å": 9.1, "charge_e": 0.65, "protons_on_the_face": {"O–H": 5}, "dipole_e_Å": -0.57, "levels_from_the_vacuum_eV": {"highest_filled": -6.56, "lowest_empty": -1.99}}, {"molecules": 2, "per_nm2": 1.4, "bonds_to_the_face": {"C–O": {"for_each_molecule": 1.0, "mean_Å": 1.37}}, "heights_Å": [2.2, 2.9], "spacing_Å": 6.1, "hidden_share": 0.48, "widest_opening_Å": 5.3, "charge_e": 0.63, "protons_on_the_face": {"O–H": 4}, "dipole_e_Å": -0.24, "levels_from_the_vacuum_eV": {"highest_filled": -6.18, "lowest_empty": -1.59}}, {"molecules": 3, "per_nm2": 2.1, "bonds_to_the_face": {"C–O": {"for_each_molecule": 1.0, "mean_Å": 1.39}}, "heights_Å": [2.2, 3.7, 3.8], "spacing_Å": 4.7, "hidden_share": 0.7, "widest_opening_Å": 3.3, "charge_e": 0.63, "protons_on_the_face": {"O–H": 3}, "dipole_e_Å": -0.18, "levels_from_the_vacuum_eV": {"highest_filled": -6.02, "lowest_empty": -1.47}}, {"molecules": 4, "per_nm2": 2.8, "bonds_to_the_face": {"C–O": {"for_each_molecule": 1.0, "mean_Å": 1.38}}, "heights_Å": [3.3, 3.4, 4.2, 6.2], "spacing_Å": 4.1, "hidden_share": 0.82, "widest_opening_Å": 3.0, "charge_e": 0.63, "protons_on_the_face": {"O–H": 2}, "dipole_e_Å": -0.07, "levels_from_the_vacuum_eV": {"highest_filled": -5.59, "lowest_empty": -1.33}}, {"molecules": 5, "per_nm2": 3.4, "is": "the full layer", "bonds_to_the_face": {"C–O": {"for_each_molecule": 1.0, "mean_Å": 1.38}}, "heights_Å": [3.3, 4.2, 4.3, 5.1, 6.3], "spacing_Å": 4.0, "hidden_share": 0.9, "widest_opening_Å": 2.2, "charge_e": 0.62, "protons_on_the_face": {"O–H": 1}, "dipole_e_Å": 0.16, "levels_from_the_vacuum_eV": {"highest_filled": -5.32, "lowest_empty": -1.04}}, {"molecules": 6, "per_nm2": 4.1, "is": "one more than the full layer", "bonds_to_the_face": {"C–O": {"for_each_molecule": 1.0, "mean_Å": 1.38}}, "heights_Å": [3.1, 5.0, 5.3, 5.8, 6.1, 6.6], "spacing_Å": 3.8, "hidden_share": 0.94, "widest_opening_Å": 1.3, "charge_e": 0.62, "dipole_e_Å": 0.16, "levels_from_the_vacuum_eV": {"highest_filled": -5.26, "lowest_empty": -1.03}}]}, "full_layer": {"criterion": "By our own criterion the layer is full once further molecules would each gain over 0.7 eV less than the first, on average. That includes 0.2 eV, as its first molecule lies deeper than in the separate calculation on the clean face. The rest is the least limit that we use.", "molecules": 5, "per_nm2": 3.4, "count_by_each_method_among_the_listed_coverages": {"r²SCAN+rVV10": 5, "rev-vdW-DF2": 5, "optB88-vdW": 5, "HSE06-D3(BJ)": 5, "ωB97M-V": 5}}, "values": [{"quantity": "the energy of adding the first molecule", "eV": {"r²SCAN+rVV10": -1.94, "rev-vdW-DF2": -1.84, "optB88-vdW": -2.04, "HSE06-D3(BJ)": -2.02, "ωB97M-V": -1.85}, "agreement": "The slab's 5 methods with dispersion agree on the sign, and span 0.20 eV, or 10% of r²SCAN+rVV10's value."}, {"quantity": "the mean energy of adding a molecule, up to the full layer", "eV": {"r²SCAN+rVV10": -1.71, "rev-vdW-DF2": -1.6, "optB88-vdW": -1.79, "HSE06-D3(BJ)": -1.76, "ωB97M-V": -1.66}, "agreement": "The slab's 5 methods with dispersion agree on the sign, and span 0.19 eV, or 11% of r²SCAN+rVV10's value."}], "structure": {"about": "The full layer as r²SCAN+rVV10 relaxed it, in Å, without the hydrogens on carbon. The vacuum lies along +z.", "cell_in_the_plane": [[12.05, 0.0], [-0.18, 12.04]], "molecules": ["C 13.27 0.96 15.50; C 12.25 0.61 16.27; C 12.37 -0.06 17.60; C 11.59 -1.37 17.71; C 11.88 -2.09 19.02; C 11.11 -3.40 19.16", "C 13.68 4.28 15.89; C 12.72 4.89 16.58; C 12.75 5.19 18.03; C 11.66 4.43 18.80; C 11.73 4.67 20.30; C 10.64 3.92 21.06", "C 5.20 5.52 14.74; C 5.97 6.18 15.60; C 5.50 7.09 16.70; C 4.06 6.86 17.16; C 3.69 7.69 18.39; C 3.48 9.17 18.09", "C 8.67 2.72 17.74; C 7.44 3.06 17.33; C 6.34 3.54 18.22; C 5.08 2.67 18.12; C 4.03 3.04 19.15; C 2.78 2.18 19.05", "C 8.48 9.29 16.27; C 7.56 10.24 16.16; C 6.93 11.00 17.29; C 7.07 10.33 18.66; C 6.33 11.07 19.77; C 7.03 12.35 20.22"], "atoms_of_the_face_that_they_are_bonded_to": "O 7.16 10.59 14.89; O 10.95 0.91 15.94; O 7.35 6.09 15.61; O 7.04 3.02 16.03; O 11.51 5.24 15.97"}, "notes_on_the_results": {"doubts": ["By r²SCAN+rVV10 this form wouldn't be taken up in 100 s at 100 Pa and then stay for a second, between 100 and 300 °C, so the layer may not form."]}, "run_times": ["search for a layer's packing with the learned potential PET-MAD and D3(BJ), 6 runs (118 to 203 atoms): 397 to 752 s each on 32 vCPUs (AMD EPYC, Intel Xeon).", "r²SCAN+rVV10 relaxation, with the learned potential PET-MAD choosing the steps, 3 runs (101 to 165 atoms): 21 to 192 s each on 16 vCPUs (AMD EPYC, Intel Xeon).", "r²SCAN+rVV10 single point, with a search for lower electronic states, 9 runs (101 to 197 atoms): 46 to 303 s each on 16 vCPUs (AMD EPYC, Intel Xeon).", "anneals by molecular dynamics, and relaxations with a learned potential, and not DFT, 6 runs (117 to 197 atoms): 105 to 169 s each on one shared H100.", "r²SCAN+rVV10 start of a relaxation, with the learned potential PET-MAD choosing the steps, 30 runs (117 to 197 atoms): 33 to 180 s each on 16 vCPUs (AMD EPYC, Intel Xeon).", "r²SCAN+rVV10 relaxation of a molecule in the DFT code, with the learned potential PET-MAD choosing the steps (16 atoms): 28 s on 8 vCPUs (Intel Xeon).", "r²SCAN+rVV10 single point of a molecule in the DFT code, with a search for lower electronic states (16 atoms): 41 s on 8 vCPUs (AMD EPYC).", "search for a layer's weakest molecule with the learned potential PET-MAD and D3(BJ) (186 atoms): 149 s on 16 vCPUs (AMD EPYC).", "rev-vdW-DF2 single point, with a search for lower electronic states, 7 runs (101 to 197 atoms): 34 to 177 s each on 16 vCPUs (AMD EPYC, Intel Xeon).", "optB88-vdW single point, with a search for lower electronic states, 7 runs (101 to 197 atoms): 48 to 209 s each on 16 vCPUs (AMD EPYC, Intel Xeon).", "HSE06-D3(BJ) single point, with a search for lower electronic states (101 atoms): 19 s on one H200.", "ωB97M-V single point, with a search for lower electronic states (101 atoms): 29 s on one H200.", "HSE06-D3(BJ) single point, with a search for lower electronic states, 6 runs (117 to 197 atoms): 187 to 291 s each on 16 vCPUs (AMD EPYC, Intel Xeon).", "ωB97M-V single point, with a search for lower electronic states, 6 runs (117 to 197 atoms): 432 to 1,267 s each on 16 vCPUs (AMD EPYC, Intel Xeon).", "rev-vdW-DF2 single point of a molecule in the DFT code, with a search for lower electronic states (16 atoms): 27 s on 8 vCPUs (AMD EPYC).", "optB88-vdW single point of a molecule in the DFT code, with a search for lower electronic states (16 atoms): 31 s on 8 vCPUs (AMD EPYC).", "HSE06-D3(BJ) single point of a molecule in the DFT code, with a search for lower electronic states (16 atoms): 44 s on 8 vCPUs (AMD EPYC).", "ωB97M-V single point of a molecule in the DFT code, with a search for lower electronic states (16 atoms): 104 s on 8 vCPUs (AMD EPYC)."]}